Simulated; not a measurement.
{"formula": "CuAg12Au5", "space_group": "C2/m", "property": "plasma frequency and Fermi velocity", "method": {"name": "r²SCAN", "program": "The DFT code and BoltzTraP2 26.3.1", "known_error": "In our tests on 28 metals, its plasma frequencies missed the measured ones by 13% in the median and were mostly too high, most of all in the magnets Fe and FeSn, at 1.7 and 2.6 times the measured."}, "notes": ["The sums over the Fermi surface are at 300 K, without spin–orbit coupling. The plasma frequency is Drude's, unscreened. All electrons are taken to have one mean free path λ, which isn't calculated. Correlations that make electrons heavier are left out."], "caution": "Some of these results are doubtful; see the notes after them.", "structure": {"cell": {"a": 14.915, "b": 8.662, "c": 5.012, "beta": 108.63}, "sites": [["Cu", "2a", 0, 0, 0], ["Ag", "4g", 0, 0.3279, 0], ["Ag", "4h", 0, 0.1637, 0.5], ["Ag", "8j", 0.1645, 0.1647, 0.3332], ["Ag", "8j", 0.1673, 0.3334, 0.8337], ["Au", "2d", 0, 0.5, 0.5], ["Au", "4i", 0.1615, 0, 0.8393], ["Au", "4i", 0.3328, 0, 0.6683]], "relaxed_in": "r²SCAN", "starting_structure": "a calculated one from the Alexandria database"}, "values": {"plasma_frequency_eV": 7.37, "rms_fermi_velocity_1e5_m_per_s": 11.8, "resistivity_times_mean_free_path_1e-16_ohm_m2": 11.2, "lowest_plasma_frequency_eV": 6.95, "highest_plasma_frequency_eV": 7.72, "resistivity_times_mean_free_path_along_best_axis_1e-16_ohm_m2": 10.2, "resistivity_times_mean_free_path_along_worst_axis_1e-16_ohm_m2": 12.3}, "ground_state": {"method": "r²SCAN", "program": "dft", "energy_above_hull_meV_per_atom": 24, "magnetic_order": "none"}, "notes_on_the_results": {"notes": ["The plasma frequency is 7.72 eV at 24° from c, 7.42 along b and 6.95 at 23° from [101], with a root mean square of 7.37. On their own k-mesh, these sums have 0.25 states per eV and atom at the Fermi level.", "The resistivity times λ is 10.2 × 10⁻¹⁶ Ω m² at 27° from c, 11.4 along b and 12.3 at 26° from [101], with a harmonic mean of 11.2.", "These figures aren't quite converged: between the two densest k-meshes that were used, the lowest, the middle and the highest plasma frequency differ by 0.35, 0.37 and 0.19 eV, and their root mean square by 4%.", "A check of the slopes at some points suggests that the interpolation makes the plasma frequency about 4% too low."]}, "run_times": {"this_property": ["r²SCAN single point with band energies, 50 runs (18 atoms, 144 k-points): from 23 s (bands at 262 k-points) to 2.9 min (bands at 456 k-points) on 16 vCPUs, summing to 71 min.", "BoltzTraP2, band interpolation and Boltzmann transport, 4 runs (18 atoms): from 13 s (9 bands, 201 irreducible k-points) to 23 s (9 bands, 1,448 irreducible k-points) on 4 vCPUs (Intel Xeon), summing to 68 s.", "BoltzTraP2, band interpolation and Boltzmann transport, 2 runs (18 atoms, 9 bands): 51 s (4,278 irreducible k-points) and 7.5 min (12,322 irreducible k-points) on 32 vCPUs (AMD EPYC).", "Together these used 24 vCPU-hours."]}}